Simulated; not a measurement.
{"formula": "La3AsO3", "space_group": "C2/m", "property": "dielectric response", "method": {"name": "r²SCAN perturbation theory, at 0 K", "program": "dft", "known_error": "In our tests against measurements, in r²SCAN, electronic permittivities of main-group and closed-shell compounds were typically 4% too high (65 crystals), and static ones from 20 to 40 were 16% off (20, mostly measured at room temperature)."}, "notes": ["In our tests on crystals that have gaps under 1.5 eV and no Pb or Bi, the electronic permittivity was up to 40% off.", "The indices and the reflectance, at normal incidence, hold well below the gap and above the vibrations, and the polarisability is by Clausius and Mossotti's relation. A single permittivity is a mean over directions, and the single index and the reflectance follow from the mean electronic permittivity. The principal indices are listed lowest first, and the birefringence is their spread.", "Tensors have x along a and y in the plane of a and b, and a Born tensor is that of the atom at its site's listed position, with a row for each direction of the field. An element's sites are numbered in the structure's order.", "The listed frequencies are harmonic, at Γ and transverse, with each degenerate set given once. Stability away from Γ wasn't calculated.", "The remaining notes are on the crystal's structure and ground state.", "The gap in r²SCAN is typically 20 to 30% too narrow, by our tests."], "caution": "Some of these results are doubtful; see the notes after them.", "structure": {"cell": {"a": 13.771, "b": 4.002, "c": 12.224, "beta": 118.62}, "sites": [["La", "4i", 0.1158, 0, 0.4491], ["La", "4i", 0.1271, 0, 0.8874], ["La", "4i", 0.3405, 0, 0.7902], ["As", "4i", 0.3749, 0, 0.317], ["O", "4i", 0.0657, 0, 0.2082], ["O", "4i", 0.3114, 0, 0.587], ["O", "4i", 0.3384, 0, 0.9902]], "relaxed_in": "r²SCAN", "starting_structure": "a calculated one from the Open Quantum Materials Database"}, "values": {"static_permittivity": 27.9, "electronic_permittivity": 6.97, "ionic_permittivity": 21.0, "refractive_index": 2.64, "principal_refractive_indices": [2.471, 2.536, 2.893], "birefringence": 0.421, "reflectance_below_the_gap": 0.203, "electronic_polarisability_Å3_per_formula_unit": 23.5, "static_permittivity_tensor": [[23.4, 0, 0.9], [0, 34.0, 0], [0.9, 0, 26.4]], "electronic_permittivity_tensor": [[6.11, 0, 0.04], [0, 8.37, 0], [0.04, 0, 6.42]], "born_charges_e": [{"site": "La1", "mean": 4.11, "tensor": [[4.48, 0, -0.01], [0, 4.57, 0], [0.03, 0, 3.28]]}, {"site": "La2", "mean": 4.29, "tensor": [[3.43, 0, 0.48], [0, 4.67, 0], [0.54, 0, 4.76]]}, {"site": "La3", "mean": 4.31, "tensor": [[4.5, 0, -0.77], [0, 4.61, 0], [-0.58, 0, 3.82]]}, {"site": "As", "mean": -3.28, "tensor": [[-2.61, 0, -0.07], [0, -4.34, 0], [-0.03, 0, -2.88]]}, {"site": "O1", "mean": -3.11, "tensor": [[-4.11, 0, -0.29], [0, -3.2, 0], [-0.41, 0, -2.01]]}, {"site": "O2", "mean": -3.07, "tensor": [[-3.7, 0, 0.48], [0, -3.09, 0], [0.39, 0, -2.43]]}, {"site": "O3", "mean": -3.25, "tensor": [[-1.99, 0, 0.18], [0, -3.21, 0], [0.05, 0, -4.53]]}], "infrared_active_frequencies_cm-1": [60, 70, 92, 96, 104, 114, 125, 149, 153, 219, 232, 289, 305, 331, 344, 393, 434, 479], "permittivity_that_each_adds": [0.2, 0.36, 3.12, 2.54, 2.84, 1.8, 1.61, 0.07, 1.27, 1.13, 0.92, 1.52, 1.1, 1.24, 0.06, 0.69, 0.32, 0.18], "other_optical_frequencies_cm-1": [40, 64, 85, 98, 103, 104, 104, 110, 119, 151, 170, 182, 253, 280, 301, 317, 328, 342, 400, 427, 487], "highest_polar_longitudinal_frequency_cm-1": 547}, "ground_state": {"method": "r²SCAN", "program": "dft", "energy_above_hull_meV_per_atom": 26, "magnetic_order": "none"}, "notes_on_the_results": {"notes": ["The k-mesh may be coarse for the vibrations. It wasn't refined further, since a small error in their forces would change the static permittivity by under 4%.", "The least direct gap is only 1.40 eV in r²SCAN, whose gaps are usually too narrow, so the electronic permittivity and the figures that grow with it may be too large. In our tests r²SCAN's ε∞ was 7% above measurement in GaAs, but 29% in Cu₂O, whose band edge has d states.", "Of the 21.0 that the ions add to the mean permittivity, 3.12 comes from the vibration at 92 cm⁻¹ (kinetic energy 53% La and 46% As), 2.84 from that at 104 cm⁻¹ (82% As and 16% La) and 2.54 from that at 96 cm⁻¹ (61% La and 38% As). The lowest vibration that adds 0.1 or more is at 60 cm⁻¹ (93% La), and adds 0.20. The polar vibrations' mean frequency, weighted by what each adds and taken over inverse squares, is 121 cm⁻¹.", "The lowest optical vibration's kinetic energy is 85% La and 12% As, and the highest one's 98% O.", "The structure's symmetry forbids piezoelectricity."]}, "run_times": {"this_property": ["r²SCAN DFPT Γ-point phonons, permittivity and Born charges with their ground state (14 atoms, 108 k-points, further k-points of its own for the field's response): 3.4 min on 16 vCPUs (Intel Xeon)."]}}